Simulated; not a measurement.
{"formula": "LiBC4O8", "space_group": "Pnma", "property": "Bader charges", "method": {"name": "r²SCAN, with Bader's analysis of the density", "program": "our DFT code", "known_error": "In our tests on over 100 crystals, our DFT code's and VASP's mean charges of an element differed by 0.01 e in the median, and by about 0.3 e at most, in perchlorates, where our DFT code's match a calculation with all the electrons."}, "notes": ["Sites are numbered by element in the order of the structure's list, and are given only where an element's atoms differ by 0.05 e or more.", "A Bader charge is not an oxidation state: in a salt it's usually smaller, and in an alloy it also counts how the atoms share the space.", "Our own script averages the atoms' charges, and gives any maximum of the density on a bond between two like atoms of a non-metal or metalloid to those atoms.", "The remaining notes are on the crystal's structure and ground state.", "The gap in r²SCAN is typically 20 to 30% too narrow, by our tests."], "structure": {"cell": {"a": 6.428, "b": 7.476, "c": 13.188}, "sites": [["Li", "4c", 0.0213, 0.25, 0.1817], ["B", "4c", 0.0927, 0.25, 0.5414], ["C", "4c", 0.2607, 0.25, 0.0178], ["C", "4c", 0.4117, 0.25, 0.1069], ["C", "8d", 0.1477, 0.6466, 0.1446], ["O", "4c", 0.0732, 0.25, 0.0276], ["O", "4c", 0.1013, 0.25, 0.428], ["O", "4c", 0.3557, 0.25, 0.1948], ["O", "4c", 0.368, 0.25, 0.934], ["O", "8d", 0.0311, 0.5485, 0.1891], ["O", "8d", 0.1985, 0.0949, 0.584]], "relaxed_in": "r²SCAN", "starting_structure": "a measured one from the Crystallography Open Database"}, "values": {"mean_charges_e": {"Li": 0.92, "B": 2.42, "C": 1.75, "O": -1.29}, "charges_of_unlike_sites_e": {"O1": -1.25, "O2": -1.34, "O3": -1.28, "O4": -1.34, "O5": -1.22, "O6": -1.35}, "mean_basin_volumes_Å3": {"Li": 3.5, "B": 1.2, "C": 4.5, "O": 16.5}}, "ground_state": {"method": "r²SCAN", "program": "our DFT code", "energy_above_hull_meV_per_atom": 115, "magnetic_order": "none"}, "notes_on_the_results": {"notes": ["The basins leave out 2% of the cell, where the density is under 0.001 electrons per bohr³."]}, "run_times": {"this_property": ["Our DFT code, r²SCAN single point with Bader charges (56 atoms, 64 k-points): 23 s on 16 vCPUs (AMD EPYC)."]}}